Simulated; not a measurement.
{"formula": "Eu(H2PO4)2·H2O", "space_group": "P-1", "property": "band gap", "method": {"name": "HSE06, without phonons or spin–orbit coupling", "program": "our DFT code", "known_error": "In our tests on three rock-salt chalcogenides of divalent europium, HSE06's gap was 1 to 1.5 eV narrower than the measured one, and we have no test on its other compounds."}, "notes": ["With divalent europium this gap depends on the code: VASP's is usually about 0.3 eV narrower than our DFT code's.", "HSE06 with spin–orbit coupling isn't set up here for magnets.", "Coordinates of k are in the reciprocal axes of the conventional cell.", "The remaining notes are on the crystal's structure and ground state.", "r²SCAN can make the volume of a compound of divalent Eu 5% too small.", "r²SCAN puts europium's filled 4f states too high, so the real gap may be much wider than r²SCAN's.", "r²SCAN+rVV10 can choose the wrong magnetic order, or give one to a crystal that really has none."], "caution": "The crystal's structure or ground state is in some doubt; see the notes after the results.", "structure": {"cell": {"a": 5.698, "b": 6.267, "c": 12.134, "alpha": 93.93, "beta": 95.4, "gamma": 113.23}, "sites": [["Eu", "2i", 0.0369, 0.2778, 0.1106], ["H", "2i", 0.0279, 0.6445, 0.3199], ["H", "2i", 0.0391, 0.2081, 0.4895], ["H", "2i", 0.1874, 0.6019, 0.6829], ["H", "2i", 0.3192, 0.4202, 0.7854], ["H", "2i", 0.3473, 0.8004, 0.5208], ["H", "2i", 0.4347, 0.0394, 0.2023], ["P", "2i", 0.274, 0.1105, 0.3793], ["P", "2i", 0.4703, 0.2204, 0.8985], ["O", "2i", 0.0924, 0.4902, 0.732], ["O", "2i", 0.1526, 0.272, 0.4315], ["O", "2i", 0.1801, 0.8774, 0.4277], ["O", "2i", 0.2228, 0.0912, 0.2541], ["O", "2i", 0.2422, 0.1642, 0.9612], ["O", "2i", 0.2623, 0.68, 0.0387], ["O", "2i", 0.4124, 0.9808, 0.826], ["O", "2i", 0.424, 0.7598, 0.5894], ["O", "2i", 0.4832, 0.4072, 0.8146]], "relaxed_in": "r²SCAN+rVV10", "starting_structure": "a guess, made by putting other elements into another crystal's structure, and relaxing or resizing it with learned potentials"}, "values": {"band_gap_eV": 2.66, "gap_type": "direct", "valence_top_at": "Γ", "conduction_bottom_at": "Γ", "least_direct_gap_eV": 2.66, "band_gap_with_spin_orbit_eV": null}, "ground_state": {"method": "r²SCAN+rVV10", "program": "our DFT code", "energy_above_hull_meV_per_atom": 15, "band_gap_eV": 0.27, "magnetic_order": "ferromagnetic", "kind_of_order_is_decided_in_this_method": false}, "notes_on_the_results": {"notes": ["Both edges belong to the majority spin.", "The valence bands are as high at the zone-boundary point k = (0, 0, 0.5), to within 0.01 eV.", "The remaining notes are on the crystal's structure and ground state.", "The magnetic order is undecided, since the lowest states are too close to rank with confidence."]}, "run_times": {"this_property": ["Our DFT code, HSE06 single point with band energies (36 atoms, 24 k-points, bands at 4 k-points, spin-polarised): 32 s on 16 vCPUs (AMD EPYC)."]}}